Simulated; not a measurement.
{"formula": "Sc3Au4In", "space_group": "P4/mmm", "property": "optical response and colour of a metal", "method": {"name": "r²SCAN", "program": "dft", "known_error": "In our tests on 21 metals, its reflectance near 633 nm missed the measured one by 4 percentage points in the median, but by 19 to 28 in copper, TiN and AuAl₂, and in an earlier test by 38 in VN."}, "notes": ["The spectrum is that of independent particles, without local fields or spin–orbit coupling. The free electrons' damping isn't calculated, but taken as 0.1 eV. The transitions between bands are smeared by 0.1 eV, and their lifetimes, which would smooth peaks and dips, are left out.", "A reflectance is a flat surface's at normal incidence, and the colour is that of its mirror reflection in daylight. They and ε are means over polarisations. The film is free-standing and has that mean ε, and the sunlight is AM1.5G. The sphere is far smaller than the wavelength, and a value for a range is a mean over photon energy. The dip is the lowest clear local minimum from 390 to 750 nm, and its place is only rough.", "r²SCAN puts the filled d bands of Au too high, so any transitions from them begin too low, in a true metal by some tenths of an eV.", "The lowest plasmon is taken as the first energy at which ε₁ rises through zero with an ε₂ under 2, or under 5 if that zero is sharp. The strongest peak of energy loss can lie far higher. Over 8 eV ε₁ often grazes zero, so the plasmon can be many eV wide, and another zero could have counted. Its energy hasn't been tested against measurement."], "structure": {"cell": {"a": 4.705, "c": 6.986}, "sites": [["Sc", "1a", 0, 0, 0], ["Sc", "1b", 0, 0, 0.5], ["Sc", "1c", 0.5, 0.5, 0], ["Au", "4i", 0, 0.5, 0.2403], ["In", "1d", 0.5, 0.5, 0.5]], "relaxed_in": "r²SCAN", "starting_structure": "a calculated one from the Alexandria database"}, "values": {"unscreened_plasma_energy_of_free_electrons_eV": 4.89, "polarisation_of_plasmon_and_onset": "none, as they are those of the mean ε", "lowest_plasmon_eV": 11.81, "interband_onset_eV": null, "reflectance_percent": {"450 nm": 40, "550 nm": 43, "633 nm": 49, "650 nm": 50}, "permittivity_at_633_nm": {"ε1": -2.3, "ε2": 11}, "dip_in_reflectance": {"wavelength_nm": 460, "reflectance_percent": 39}, "interband_ε2": {"0.5 eV": 94, "0.75 eV": 46, "1 eV": 23, "1.25 eV": 16, "1.5 eV": 13, "2 eV": 10, "3 eV": 12, "5 eV": 9.1}, "plasmonic_quality_−ε1/ε2_at_633_nm": 0.21, "colour_CIELAB": {"L*": 72, "a*": 4, "b*": 4, "C*": 5}, "sunlight_absorbed_by_an_opaque_piece_percent": 41, "daylight_through_a_10_nm_film_percent": 39, "width_of_hyperbolic_range_eV": 0.0, "absorption_of_a_small_sphere_in_water_um2_per_um3": {"400 to 700 nm": 21, "700 to 1350 nm": 7.2}, "mean_interband_ε2_from_800_to_2500_nm": 33}, "ground_state": {"method": "r²SCAN", "program": "dft", "energy_above_hull_meV_per_atom": 77, "magnetic_order": "none"}, "notes_on_the_results": {"notes": ["The mean ε₁ first rises through zero at 2.26 eV, but with an ε₂ of 10 that is too damped to count as a plasmon. The lowest zero that is sharp, or has little loss, is the plasmon at 11.81 eV.", "Up to 8 eV, the mean ε₂ of the transitions between bands has a local peak of 12 at 3.0 eV. It is already over 1 at 0.3 eV, the lowest energy that is looked at, so no onset is given. A clear window, in which it stays under 1 just above the plasmon, is looked for only where the plasmon lies under 5 eV.", "At 633 nm, depending on the polarisation, it reflects 46% across c and 53% along c, a contrast of 7 points.", "The absorption of a small sphere of it in water has no strong, clear peak between 0.5 and 5 eV, but rises to 48 μm² per μm³ by 5 eV. The sphere's plasmon needs ε₁ near −3.5 and a small ε₂.", "From 3.48 eV to 4.11 eV, ε₁ is negative for one polarisation and positive for another, and that is the widest of several such stretches. But to count as hyperbolic it has to be larger in size than ε₂ in both, and no such range is 0.05 eV wide. Within that stretch it comes nearest at 3.79 eV, where ε is −1.1 + 10i across c and 1.3 + 11i along c."]}, "run_times": {"this_property": ["r²SCAN single point with independent-particle optics (8 atoms, 392 k-points, 196-point k-mesh for the optics, 124 bands, k·p interpolation between the k-points): 61 s on 4 vCPUs (AMD EPYC)."]}}